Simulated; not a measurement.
{"formula": "Bi2Si3O9", "space_group": "P6_3/m", "property": "Seebeck coefficient against doping and temperature", "of": {"carriers": "electrons"}, "method": {"name": "Boltzmann equation at a constant relaxation time, on HSE06's bands with spin–orbit coupling, as our own script fitted them to its levels and r²SCAN's", "program": "The DFT code and BoltzTraP2 26.3.1", "known_error": "In our only tests with gaps over 1 eV in r²SCAN, on three oxides and TiCoSb, whose gaps reach 2.2 eV, it fell short of all 14 measured coefficients, typically by a third. Our checks add no k-points between the lines that a note describes, so a value can occasionally be off by several times what they show, above all where many bands cross near an edge, as in a supercell."}, "notes": ["Each mass is that of one parabolic band with as many electrons and the same conductivity or Seebeck coefficient.", "The values without an axis are for grains of all orientations side by side.", "While one sign of carrier conducts, the coefficient depends on how the relaxation time changes with energy, and not on its length. The second set of values has scattering in proportion to the density of states, which in doped crystals missed measurements by more, nearly always falling short, and sometimes had the wrong sign.", "The highest power factor is sought among the dopings of 10¹⁷ to 10²¹ per cm³ that give the coefficient the carriers' own sign, and leave the Fermi level within 0.5 eV of the gap.", "Doping only moves the Fermi level in the static crystal's bands, which is crude at 10²¹ per cm³. Phonon drag and polarons are left out, and whether the crystal can be so doped or so heated isn't calculated.", "The remaining notes are on the crystal's structure and ground state.", "With spin–orbit coupling a gap in r²SCAN is usually too narrow, so it needn't be nearer the real one than the gap without."], "structure": {"cell": {"a": 6.844, "c": 9.51}, "sites": [["Bi", "4f", "1/3", "2/3", 0.0252], ["Si", "6h", 0.2793, 0.0653, 0.25], ["O", "6h", 0.0565, 0.8102, 0.25], ["O", "12i", 0.0787, 0.6632, 0.6086]], "relaxed_in": "r²SCAN", "starting_structure": "a calculated one from the Materials Project"}, "values": {"net_doping_per_cm3": [1e+18, 1e+19, 1e+20, 1e+21], "seebeck_coefficient_microvolt_per_K": {"300 K": [-549, -352, -168, -54], "600 K": [-646, -448, -255, -93], "900 K": [-698, -500, -304, -121]}, "seebeck_coefficient_with_scattering_by_density_of_states_microvolt_per_K": {"300 K": [-496, -299, -116, 5], "600 K": [-580, -383, -189, -32], "900 K": [-636, -438, -242, -65]}, "seebeck_coefficient_by_axis_microvolt_per_K": {"a": {"300 K": [-543, -346, -158, 2], "600 K": [-615, -417, -221, -35], "900 K": [-662, -464, -266, -82]}, "c": {"300 K": [-551, -355, -172, -70], "600 K": [-658, -460, -268, -106], "900 K": [-710, -512, -315, -129]}}, "conductivity_over_relaxation_time_1e18_per_ohm_m_s": {"300 K": [0.021, 0.21, 2.0, 13], "600 K": [0.017, 0.16, 1.6, 11], "900 K": [0.012, 0.12, 1.2, 8.9]}, "conductivity_over_relaxation_time_by_axis_1e18_per_ohm_m_s": {"a": {"300 K": [0.01, 0.1, 0.98, 4.2], "600 K": [0.0071, 0.07, 0.65, 3.2], "900 K": [0.0044, 0.044, 0.42, 2.4]}, "c": {"300 K": [0.043, 0.42, 4.1, 31], "600 K": [0.035, 0.35, 3.4, 27], "900 K": [0.028, 0.28, 2.7, 22]}}, "fermi_level_above_the_conduction_band_bottom_eV": {"300 K": [-0.1, -0.04, 0.03, 0.18], "600 K": [-0.27, -0.15, -0.02, 0.15], "900 K": [-0.46, -0.28, -0.1, 0.12]}, "conductivity_mass_in_electron_masses": {"300 K": [1.3, 1.3, 1.4, 2.1], "600 K": [1.7, 1.7, 1.8, 2.5], "900 K": [2.3, 2.3, 2.4, 3.2]}, "seebeck_mass_in_electron_masses": {"300 K": [1.5, 1.5, 1.6, 1.8], "600 K": [1.6, 1.6, 1.6, 1.6], "900 K": [1.6, 1.6, 1.6, 1.5]}, "highest_power_factor_over_relaxation_time_1e10_W_per_m_K2_s": {"300 K": 5.8, "600 K": 13, "900 K": 16}, "doping_at_that_power_factor_per_cm3": {"300 K": 1e+20, "600 K": 3e+20, "900 K": 4e+20}, "seebeck_coefficient_at_that_power_factor_microvolt_per_K": {"300 K": -141, "600 K": -162, "900 K": -182}, "gap_of_these_bands_eV": 4.79}, "ground_state": {"method": "r²SCAN", "program": "dft", "energy_above_hull_meV_per_atom": 3, "magnetic_order": "none"}, "notes_on_the_results": {"notes": ["The bands are r²SCAN's, corrected by a fit to HSE06's own levels at 36 k-points. Near the edges the fit misses a point that is left out of it by about 5 meV, on average.", "The bands have a gap of 4.79 eV, against a gap of 3.99 eV in r²SCAN with spin–orbit coupling.", "Within 0.3 eV of their bottom, the conduction bands have minima at Γ (one valley).", "The sums count the calculated bands' states within 1.2 eV of the band edges, with BoltzTraP2's limit on the Fermi function's argument (fd._FD_XMAX) set to 60. For the second set, our script finds the mean squared velocity at each energy in bins of 0.005 meV, on up to eight randomly shifted k-meshes.", "BoltzTraP2 interpolated the bands from 180 k-points that symmetry leaves distinct, and misses further points near the edges by about 1 meV. The crystal's lattice planes lie up to 9.5 Å apart, so each k-point near a band edge was put on a line of 16 across the zone, at right angles to those planes. As a check, the sums were repeated with lines of half as many, and with a Fourier series that is smoother from one line to the next, each time with other random shifts. That changes the given tables of Seebeck coefficients and conductivities by 3% or less, with a coefficient's size taken as at least 86 μV/K and at most 500.", "The remaining notes are on the crystal's structure and ground state.", "Without spin–orbit coupling, a wide gap in r²SCAN of an oxide of Bi is typically within about 10% of the measured edge of absorption."]}, "run_times": {"this_property": ["r²SCAN+SOC single point with band energies, 6 runs (28 atoms, 48 k-points): from 17 s (bands at 6 k-points) to 1.9 min (bands at 56 k-points) on 16 vCPUs, summing to 5.0 min.", "Gaussian-process model of a hybrid's correction to the bands, 3 runs: 1 s each on 4 vCPUs (AMD EPYC), summing to 3 s.", "HSE06+SOC single point with band energies, 5 runs (28 atoms, 18 k-points, bands at 6 k-points, light settings): 1.8 to 2.2 min each on 32 vCPUs (AMD EPYC), summing to 10 min.", "BoltzTraP2, band interpolation and Boltzmann transport, 3 runs (28 atoms, 11 bands): from 22 s (100 irreducible k-points) to 23 s (180 irreducible k-points) on 4 vCPUs (Intel Xeon), summing to 67 s.", "BoltzTraP2, band interpolation and search for valleys (28 atoms, 11 bands, 73 irreducible k-points): 3 s on 4 vCPUs (Intel Xeon).", "Together these used 6.7 vCPU-hours."]}}